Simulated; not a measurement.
{"formula": "Mn2PdN", "space_group": "R-3m", "property": "magnetocrystalline anisotropy and orbital moments", "method": {"name": "r²SCAN with spin–orbit coupling, in the projected form, by second variation, summed by tetrahedra, without the spins' canting", "program": "dft", "known_error": "On 20 ferromagnetic metals in our tests, given their measured structures and orders, it had the measured easy direction for 16 and the anisotropy constant within a factor of two for 10, but another order can reverse its sign. r²SCAN has no unique form for spins that can tilt. On 60 random magnets with small cells, in the DFT code but with smearing, older PAW data and coarser k-meshes, the spin–orbit part in its multicollinear form, which we trust less, differed from the projected form's by a median of 21%, and had the other sign for 6."}, "notes": ["The anisotropy is for 0 K, and includes the dipolar energy. We haven't tested the orbital moments against measurements.", "The remaining notes are on the crystal's structure and ground state.", "A non-collinear magnetic order, of which none was calculated, may be lower.", "r²SCAN can give a metal moments that are too large, or that the real one lacks, and can choose the wrong order.", "r²SCAN's large moments on Mn made several metals' volumes over 5% too large in our tests."], "caution": "Some of these results are doubtful; see the notes after them.", "values": {"anisotropy_constant_MJ_per_m3": 0.43, "anisotropy_energy_meV_per_magnetic_atom": 0.066, "easy_axis": "[0.50 1 −0.01]", "hard_axis": "[0.18 0.37 1]", "direction_is_clear_of_the_k_point_error": true, "orbital_moments_μB": {"spins along [0.50 1 −0.01]": {"Mn": 0.002}, "spins along a": {"Mn": 0.004}}}, "structure": {"cell": {"a": 2.925, "c": 19.773}, "sites": [["Mn", "6c", 0, 0, 0.2257], ["Pd", "3a", 0, 0, 0], ["N", "3b", 0, 0, 0.5]], "relaxed_in": "r²SCAN", "starting_structure": "a calculated one from the Alexandria database"}, "ground_state": {"method": "r²SCAN", "program": "dft", "energy_above_hull_meV_per_atom": 71, "magnetic_order": "antiferromagnetic"}, "notes_on_the_results": {"notes": ["In the calculated order, spins are opposed in 2/3 of the Mn–Mn pairs at 2.88 Å and in 2/3 at 2.93 Å. The real crystal's pattern can be another.", "Spin–orbit coupling is added to the collinear state by second variation. In r²SCAN the spin moments within atomic spheres are Mn ±3.40 μB.", "The easiest direction is [0.50 1 −0.01]. Spins along a cost 0.066 meV per magnetic atom more, and along [0.18 0.37 1], the hardest, 0.236. The barrier between the first two is K = 0.43 MJ/m³, to within about 0.01 from the k-points and how they are summed. The order has less symmetry than the crystal, and this is for the domain whose spins are reversed by the shortest step along [110] and kept by that along a.", "In meV per magnetic atom, the energy along a less that along [0.50 1 −0.01] is made of +0.009 from spin–orbit coupling in second variation with smearing, −0.001 from removing the smearing and +0.058 from the dipolar fields between the atoms (without a sample's shape). Half the change in each element's spin–orbit energy is Mn +0.030, Pd −0.020, N +0.001. That splits what two elements cause together equally between them, and would add up to the first part if second order were exact.", "Orbital moments are means over a site's atoms, projected on orthogonalised (Löwdin) atomic orbitals, in second variation, and positive where parallel to the atom's spin.", "The elements' parts nearly cancel, so second variation may be far off a self-consistent result.", "The dipolar part is summed over the spin density of the run without spin–orbit coupling. It leaves out each atom's field on itself, taking an atom to be all the points that lie nearest to it. With touching spheres as the atoms, it would be +0.059 meV per magnetic atom, in place of +0.058.", "In its projected form, r²SCAN sees the spin density only along the direction that is being tested, so a tilt of the spins away from that direction has no exchange field. Symmetry lets the spins cant when they lie along some of these directions. The projected form leaves out the energy of that canting, which can exceed the whole anisotropy, and reverse its sign.", "The finest k-mesh has 1,792 points. The directions' energies are summed on it by tetrahedra, which have no smearing but converge more slowly with the k-mesh. The density, the spin and orbital moments and the elements' shares have a Gaussian smearing of 0.1 eV. The PAW data and the cutoff, of 561 eV, are the defaults of the DFT code.", "The remaining notes are on the crystal's structure and ground state.", "In its magnetic order, a distortion strains the crystal by up to 0.9% and shifts atoms by up to 0.05 Å, which is averaged out in the structure that is given."]}, "run_times": {"this_property": ["r²SCAN single point (16 atoms, 224 k-points, spin-polarised): 92 s on 8 vCPUs (Intel Xeon).", "NumPy and SciPy, dipolar sum over the spin density: 7 s on 8 vCPUs (Intel Xeon).", "r²SCAN single point with force-theorem magnetic anisotropy, continued from the converged state (16 atoms, 224 k-points, 1,792-point k-mesh for the non-self-consistent bands, spin-polarised): 17 min on 8 vCPUs (Intel Xeon).", "Together these used 2.4 vCPU-hours."]}}